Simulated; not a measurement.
{"material": "AlN with Cr on 16.7% of the cation sites, stress-free", "series": ["AlN with 8 X on cation sites, in a cell of 48 formula units, stress-free: the element X changes", "AlN with n Cr on cation sites, in a cell of 48 formula units, stress-free: the number n changes"], "method": "Plane-wave PAW DFT in our DFT code, with static nuclei, in a neutral periodic cell of 48 formula units, Al40Cr8N48. Structures were searched with the learned potential PET-MAD, which also proposed the steps, and relaxed on r²SCAN+rVV10's forces at the k-point (¼, ¼, ¼). Values in r²SCAN, PBEsol and LDA are each relaxed again in that functional, on its own lattice, and HSE06's are single points on the r²SCAN+rVV10 structures. Energies, gaps and charges are taken on four k-points that include Γ, after a search for lower electronic states, which also tries spin in the main method, and in the others if the gap is narrow. A gap is between the last filled and the first empty level there, a defect's included. The smooth cutoff is centred at 570 eV, or 510 eV in HSE06. The cell's size and c/a are free, and it keeps its hexagonal shape. The cations are in one fixed quasi-random arrangement. The moments of Cr start high and parallel, and there is no Hubbard U. The search for lower states seldom changes that order, though opposed moments can lie lower, and by unlike amounts in different structures. Coordinations are Hoppe's effective ones, with their weighted bond lengths. The dopants' and vacancies' sites aren't searched again in the reversed state, so it can differ in energy. Uniform reversal is a climbing elastic band on which the columns of atoms along c are held in step. The atoms are otherwise free. A barrier is its top over the starting state. That top wasn't tested for a second unstable direction, so a lower way may lie beside it. The polarisation is half the charge that a reversal moves along c, by Berry phases. Those phases, and the images' and the reversed state's energies, are at (¼, ¼, ¼). The steepest slope is the field along c at which the band's own path would run downhill throughout. Nothing is relaxed in a field, so it only estimates the intrinsic coercive field. Real films switch by nuclei and moving walls, at lower fields. The free path holds no atoms, and its barrier depends on the cell's size. It was searched with PET-MAD, on which its way between the saddles rests. The other methods have only the saddle that is highest in the main one.", "known_errors": ["The checks against measurements give mean differences, for r²SCAN+rVV10 unless another method is named. Our marks were set beforehand. A value's is in brackets, and changes between compositions or stresses have to be within 50% of their size, with 80% going the right way.", "The polarisation, against the remanent one of AlScN, AlBN, AlYN, AlGdN, GaScN and ZnMgO films: 7% off on 15 values (mark 10%); the changes are 37% off; 6 of 6 go the right way. This met our marks.", "The steepest slope of a uniform reversal's energy against its polarisation, in stress-free cells, against alloy films' coercive fields: 4.0 times as large on 9 values (mark 50%). This missed our marks. In clamped AlScN it's 6 times. Films switch by nuclei and moving walls.", "That slope's relative changes, against those of coercive fields: the changes are 39% off; 12 of 14 go the right way. This met our marks.", "Barriers have no measured values. Other dopants weren't checked, nor the effects of vacancies.", "VASP's r²SCAN+rVV10 differs by 1% on 6 barriers (of 228 meV per formula unit on average).", "In undoped crystals, on 24 barriers (of 409 meV per formula unit on average), the differences from the RPA are 3% for r²SCAN+rVV10, 4% for r²SCAN, 8% for PBEsol, 4% for LDA and 2% for HSE06.", "The free path is searched twice, the second time harder, and the lower sound one is kept. ", "Our DFT code warns that the Berry phases' mesh is coarse, but 2×2×4 k-points changed 7 polarisations by 0.2% at most.", "Another quasi-random arrangement of the dopants changed 12 uniform barriers by 4% on average, and 19 meV per formula unit at most."], "doubts": ["Some of these results are doubtful; see the notes after them."], "starting_state": {"r²SCAN+rVV10": {"a_A": 3.141, "c_A": 4.942, "c_over_a": 1.573, "mean_u": 0.3864, "least_and_most_buckling_of_a_column_A": [0.48, 0.59], "volume_per_cation_site_A3": 21.1, "by_element": {"Al": {"coordination": 4.0, "bond_A": 1.889, "bader_charge_e": 2.5}, "Cr": {"coordination": 4.0, "bond_A": 1.96, "bader_charge_e": 1.56}, "N": {"coordination": 4.0, "bond_A": 1.899, "bader_charge_e": -2.34}}, "moment_muB": 24.0}, "gap_eV": {"r²SCAN+rVV10": 0.3, "HSE06": 1.49}}, "uniform_reversal": {"by the layered hexagonal structure": {"motion": "Each buckled layer flattens, and buckles the other way.", "barrier_meV_per_formula_unit": {"r²SCAN+rVV10": 113.5, "r²SCAN": 122.0, "PBEsol": 98.7, "LDA": 87.5, "HSE06": 101.6}, "polarisation_uC_per_cm2": {"r²SCAN+rVV10": 126.3, "r²SCAN": 126.2}, "no_polarisation": {"PBEsol": "The gap falls under 0.15 eV on this route.", "LDA": "The gap falls under 0.15 eV on this route."}, "steepest_slope_as_a_field_there_and_back_MV_per_cm": {"r²SCAN+rVV10": [16.9, 17.4], "r²SCAN": [18.1, 18.5]}, "reversed_state's_energy_meV_per_formula_unit": {"r²SCAN+rVV10": 3.0, "r²SCAN": 2.9, "PBEsol": 4.4, "LDA": 4.7}, "r²SCAN+rVV10": {"anions'_mean_travel_against_the_cations_A": 1.12, "effective_charge_of_an_anion_over_that_travel_e": -2.97, "images": {"charge_switched_uC_per_cm2": [0.0, 6.4, 17.0, 31.9, 52.9, 79.6, 127.3, 175.0, 200.7, 220.9, 235.7, 245.9, 252.6], "energy_meV_per_formula_unit": [0.0, 6.2, 27.6, 60.3, 94.0, 109.0, 91.7, 112.6, 98.1, 65.4, 32.5, 10.4, 3.0], "largest_force_left_eV_per_A": 0.08}}, "top": {"r²SCAN+rVV10": {"a_A": 3.281, "c_A": 4.307, "c_over_a": 1.313, "mean_u": 0.5398, "least_and_most_buckling_of_a_column_A": [-0.18, -0.14], "volume_per_cation_site_A3": 20.07, "by_element": {"Al": {"coordination": 4.2, "bond_A": 1.916, "bader_charge_e": 2.52}, "Cr": {"coordination": 4.7, "bond_A": 2.006, "bader_charge_e": 1.59}, "N": {"coordination": 4.2, "bond_A": 1.929, "bader_charge_e": -2.37}}, "moment_muB": 24.0}, "gap_eV": {"r²SCAN+rVV10": 0.52, "HSE06": 2.08}}}}, "lowest_free_path_found": {"search": "PET-MAD relaxed 10 paths, towards 1 reversed state. The one that was kept, by its r²SCAN+rVV10 top, began as the route by the layered hexagonal structure, taken by single columns. It has 22 high summits in PET-MAD, of which r²SCAN+rVV10 refined 5.", "barrier_meV_per_formula_unit": {"r²SCAN+rVV10": 79.7, "r²SCAN": 76.2, "PBEsol": 80.0, "LDA": 78.9, "HSE06": 75.4}, "r²SCAN+rVV10": {"barrier_eV_per_cell": 3.83, "barrier_over_the_lowest_uniform_one": 0.7, "columns_at_the_top": {"under a fifth of the way": 8, "on their way": 1, "over four fifths of the way": 15}}, "top": {"r²SCAN+rVV10": {"a_A": 3.152, "c_A": 4.993, "c_over_a": 1.584, "mean_u": 0.5372, "least_and_most_buckling_of_a_column_A": [-0.62, 0.62], "volume_per_cation_site_A3": 21.48, "by_element": {"Al": {"coordination": 3.9, "bond_A": 1.885, "bader_charge_e": 2.5}, "Cr": {"coordination": 4.0, "bond_A": 1.962, "bader_charge_e": 1.56}, "N": {"coordination": 3.9, "bond_A": 1.896, "bader_charge_e": -2.34}}, "moment_muB": 24.0}, "gap_eV": {"r²SCAN+rVV10": 0.3, "HSE06": 1.47}}}, "changes": {"from": "AlN, stress-free", "the barrier to uniform reversal by the layered hexagonal structure, in meV per formula unit": {"r²SCAN+rVV10": -112.7, "r²SCAN": -112.8, "PBEsol": -95.8, "LDA": -106.6, "HSE06": -122.0, "methods_agree_on_the_sign": "yes"}, "the barrier on the lowest free path found, in meV per formula unit": {"r²SCAN+rVV10": -15.3, "r²SCAN": -15.2, "PBEsol": -12.5, "LDA": -17.1, "HSE06": -16.6, "methods_agree_on_the_sign": "yes"}, "the polarisation that reverses by the layered hexagonal structure, in μC/cm²": {"r²SCAN+rVV10": -8.7, "r²SCAN": -8.5, "methods_agree_on_the_sign": "yes among these, but there is no value in PBEsol and LDA"}}, "r²SCAN+rVV10_structure_at_the_top_by_the_layered_hexagonal_structure": {"cell_A": [[9.842, 0.0, 0.0], [0.0, 11.364, 0.0], [0.0, 0.0, 8.614]], "fractional_positions": {"Al": "0.0045 0.9991 0.9609; 0.1643 0.2484 0.9641; 0.9966 0.1642 0.2066; 0.1627 0.4130 0.2123; 0.9978 0.0004 0.4600; 0.1584 0.2469 0.4567; 0.9968 0.1658 0.7144; 0.1560 0.4113 0.7089; 0.9979 0.4992 0.9658; 0.1704 0.7512 0.9623; 0.0055 0.6686 0.2063; 0.1693 0.9182 0.2149; 0.9965 0.5018 0.4563; 0.1674 0.7489 0.4597; 0.0023 0.6647 0.7151; 0.1645 0.9160 0.7069; 0.3313 0.0019 0.9534; 0.4936 0.2488 0.9543; 0.3312 0.1663 0.2175; 0.4938 0.4118 0.2055; 0.5002 0.2494 0.4670; 0.3276 0.1671 0.7042; 0.3268 0.4991 0.9555; 0.5048 0.7519 0.9625; 0.5000 0.9234 0.2067; 0.5074 0.7559 0.4611; 0.5077 0.9210 0.7157; 0.8312 0.2527 0.9616; 0.6627 0.1689 0.2067; 0.6734 0.0018 0.4547; 0.8312 0.2479 0.4605; 0.6670 0.1660 0.7150; 0.8323 0.4175 0.7054; 0.6661 0.5021 0.9646; 0.8375 0.7473 0.9615; 0.8389 0.9162 0.2072; 0.6639 0.5007 0.4603; 0.8403 0.7515 0.4605; 0.6730 0.6694 0.7052; 0.8363 0.9161 0.7147", "Cr": "0.3357 0.9977 0.4721; 0.4985 0.4182 0.7204; 0.3417 0.6635 0.2180; 0.3267 0.4948 0.4708; 0.3406 0.6680 0.7133; 0.6732 0.0008 0.9713; 0.8296 0.4164 0.2207; 0.6686 0.6679 0.2210", "N": "0.0019 0.0008 0.2296; 0.1611 0.2470 0.2278; 0.9954 0.1647 0.4835; 0.1508 0.4095 0.4807; 0.0014 0.0002 0.7327; 0.1629 0.2474 0.7343; 0.9959 0.1660 0.9787; 0.1640 0.4151 0.9819; 0.0028 0.5050 0.2284; 0.1674 0.7526 0.2304; 0.0032 0.6651 0.4845; 0.1580 0.9144 0.4797; 0.9955 0.4983 0.7345; 0.1646 0.7519 0.7330; 0.0041 0.6655 0.9780; 0.1703 0.9179 0.9830; 0.3347 0.0008 0.2383; 0.4978 0.2491 0.2354; 0.3281 0.1728 0.4780; 0.5057 0.4153 0.4904; 0.3330 0.9997 0.7242; 0.4962 0.2423 0.7273; 0.3305 0.1657 0.9843; 0.4948 0.4169 0.9749; 0.3291 0.4874 0.2381; 0.5040 0.7611 0.2315; 0.3416 0.6728 0.4816; 0.5145 0.9195 0.4856; 0.3213 0.4970 0.7251; 0.5141 0.7561 0.7331; 0.3380 0.6647 0.9810; 0.4937 0.9194 0.9781; 0.6708 0.0018 0.2240; 0.8306 0.2433 0.2314; 0.6665 0.1654 0.4837; 0.8305 0.4167 0.4757; 0.6740 0.0019 0.7391; 0.8316 0.2530 0.7315; 0.6613 0.1757 0.9791; 0.8311 0.4171 0.9884; 0.6560 0.4966 0.2301; 0.8447 0.7530 0.2327; 0.6715 0.6675 0.4758; 0.8345 0.9173 0.4823; 0.6733 0.5064 0.7345; 0.8370 0.7498 0.7306; 0.6700 0.6681 0.9880; 0.8444 0.9108 0.9805"}}, "notes_on_the_results": {"doubts": ["In images of the route by the layered hexagonal structure, our DFT code warned of lower_energy_magnetic_state.", "In the top of the route by the layered hexagonal structure our DFT code warned of lower_energy_magnetic_state.", "The cell's net moment differs between the top of the route by the layered hexagonal structure and the wurtzite phase, at 22 against 24 μB in LDA, so the energy between them includes a change of spins.", "In the free path's top our DFT code warned of lower_energy_magnetic_state.", "The cell's net moment differs between the free path's top and the wurtzite phase, at 22 against 24 μB in LDA, so the energy between them includes a change of spins."]}, "run_times": ["one route's r²SCAN+rVV10 relaxations and elastic bands in our DFT code, with starts and steps from PET-MAD (96 atoms): 5,100 s on 4 vCPUs (AMD EPYC).", "a search for paths with PET-MAD, and its r²SCAN+rVV10 saddles in our DFT code (96 atoms): 3,895 s on 8 vCPUs (AMD EPYC).", "a search for paths with PET-MAD, and its r²SCAN+rVV10 saddles in our DFT code (96 atoms): 5,232 s on 16 vCPUs (AMD EPYC).", "r²SCAN+rVV10 single points in our DFT code, with a search for lower electronic states and Bader charges (96 atoms): 474 s on 16 vCPUs (AMD EPYC).", "the phases, bands and saddle relaxed again in r²SCAN, in our DFT code, with steps from PET-MAD (96 atoms): 885 s on 8 vCPUs (AMD EPYC).", "r²SCAN single points in our DFT code, with a search for lower electronic states (96 atoms): 435 s on 16 vCPUs (AMD EPYC).", "the phases, bands and saddle relaxed again in PBEsol, in our DFT code, with steps from PET-MAD (96 atoms): 1,402 s on 8 vCPUs (AMD EPYC).", "PBEsol single points in our DFT code, with a search for lower electronic states (96 atoms): 269 s on 16 vCPUs (AMD EPYC).", "the phases, bands and saddle relaxed again in LDA, in our DFT code, with steps from PET-MAD (96 atoms): 3,024 s on 8 vCPUs (AMD EPYC).", "LDA single points in our DFT code, with a search for lower electronic states (96 atoms): 286 s on 16 vCPUs (AMD EPYC).", "HSE06 single points in our DFT code, with a search for lower electronic states (96 atoms): 140 s on one H200.", "r²SCAN+rVV10 single points in our DFT code, with a search for lower electronic states and Berry phases (96 atoms): 1,454 s on 8 vCPUs (AMD EPYC).", "r²SCAN single points in our DFT code, with a search for lower electronic states and Berry phases (96 atoms): 846 s on 16 vCPUs (AMD EPYC).", "PBEsol single points in our DFT code, with a search for lower electronic states and Berry phases (96 atoms): 389 s on 16 vCPUs (AMD EPYC).", "LDA single points in our DFT code, with a search for lower electronic states and Berry phases (96 atoms): 607 s on 16 vCPUs (AMD EPYC)."]}